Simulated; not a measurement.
{"formula": "Na2TcI6", "space_group": "R-3", "property": "relaxed structure and formation energy", "method": {"name": "r²SCAN+rVV10", "program": "our DFT code", "known_error": "On layered crystals in our tests, it missed measured formation enthalpies by 0.08 eV per atom and volumes by 1.9% on average. Its competing phases and elements may have used any of our builds. Put on one zero, their energies agreed within 0.13 meV per atom in nine of ten, but about one magnetic run in fifty ended in another state."}, "notes": ["The values with spin–orbit coupling rest on a further run, with no atom moved and the spins started along c. All the others leave it out. In our tests on six compounds, our DFT code and VASP differed by 0.01 eV per atom on average in the coupling's effect on the formation energy.", "The hull is built from a list of measured and predicted phases of these elements, in the same method. Most of those were relaxed by a learned potential and then loosely by DFT, which in a few left the potential's cell as it was.", "In our tests the cohesive energies of 22 transition metals missed by 0.4 eV per atom on average, and a compound carries its elements' errors in proportion.", "The density takes Tc's mass number as 98.", "The formation energy is relative to bcc Na, hcp Tc and solid I₂.", "Technetium has no stable isotope, so this crystal is radioactive.", "Its gap is called direct or indirect in the zone of the magnetic cell, which is twice as large as the crystal's primitive cell and folds its bands.", "Without a U, the gap in r²SCAN+rVV10 of a compound with moments on an open d shell can be several times too narrow.", "With spin–orbit coupling a gap in r²SCAN+rVV10 is usually too narrow, so it needn't be nearer the real one than the gap without.", "r²SCAN+rVV10 can choose the wrong magnetic order, or give one to a crystal that really has none."], "caution": "Some of these results are doubtful; see the notes after them.", "structure": {"cell": {"a": 7.55, "c": 19.514}, "sites": [["Na", "6c", 0, 0, 0.3195], ["Tc", "3a", 0, 0, 0], ["I", "18f", 0.0275, 0.3069, 0.0835]], "relaxed_in": "r²SCAN+rVV10", "before_relaxation": {"source": "a calculated one, made by putting other elements into a structure from the Materials Project or the Crystallography Open Database and relaxing it with the learned potential PET-OMat", "space_group": "R-3", "cell": {"a": 7.752, "c": 21.882}, "sites": [["Na", "6c", 0, 0, 0.33], ["Tc", "3a", 0, 0, 0], ["I", "18f", 0.0077, 0.2909, 0.0746]]}}, "values": {"formation_energy_eV_per_atom": -0.765, "energy_above_hull_meV_per_atom": 9, "cohesive_energy_eV_per_atom": 2.72, "band_gap_eV": 1.22, "gap_is_direct": true, "least_direct_gap_eV": 1.22, "density_g_per_cm3": 4.68, "volume_Å3_per_atom": 35.68, "magnetic_order": "antiferromagnetic", "kind_of_order_is_decided_in_this_method": true, "net_moment_μB_per_formula_unit": 0.0, "formation_energy_with_spin_orbit_eV_per_atom": -0.753, "band_gap_with_spin_orbit_eV": 0.94, "dimensions_of_bonding": 2, "is_polar": false, "nearest_neighbours_Å": {"Tc–I": 2.75, "Na–I": 3.14}, "neighbours": {"Na": "6 I (3 at 3.14 and 3 at 3.17 Å) [NaI₆ octahedron, angles 77 to 103°]", "Tc": "6 I at 2.75 Å [TcI₆ octahedron]", "I": "1 Tc at 2.75 Å and 2 Na at 3.14 and 3.17 Å"}, "lowest_mixture_of_other_formulas": [{"formula": "TcI4", "space_group": "Pbca", "share_of_atoms": 0.556, "formation_energy_eV_per_atom": -0.215, "structure_is_by_analogy": true}, {"formula": "NaI", "space_group": "Fm-3m", "share_of_atoms": 0.444, "formation_energy_eV_per_atom": -1.472, "structure_is_from": "the Materials Project"}], "energy_above_that_mixture_meV_per_atom": 9}, "notes_on_the_results": {"notes": ["DFT reaches this structure both by itself and after a learned potential has taken the relaxation's first steps. No distortion of lower symmetry was looked for, except any that an order of spins or orbitals brings, so the crystal may be unstable against one.", "Through its 6 I, Na shares edges with 3 Na and 3 Tc. Through its 6 I, Tc shares edges with 6 Na.", "The strongest bonds, judged by their lengths, form layers, and the shortest contact between those is I–I at 4.12 Å.", "Another structure of this formula, one built by analogy with a form of K₂TcI₆, in space group P2_1/c, lies 2 meV per atom above the crystal, which counts as a tie, and its volume is about 3% smaller.", "Its band edges weren't searched for again with spin–orbit coupling, so its gap with that may be too wide."]}, "run_times": {"relaxation_and_ground_state": ["Our DFT code, r²SCAN+rVV10 single point, 7 runs: from 11 s (9 atoms, 25 k-points, light settings) to 27 s (9 atoms, 4×4×4 k-mesh, spin-polarised, light settings) on 4 vCPUs (Intel Xeon), summing to 2.2 min.", "Our DFT code, r²SCAN+rVV10 single point, 5 runs (18 atoms, spin-polarised, light settings): from 11 s (16 k-points) to 25 s (32 k-points) on 16 vCPUs (Intel Xeon), summing to 90 s.", "Our DFT code, r²SCAN+rVV10 relaxation, 6 runs (spin-polarised): from 6 s (9 atoms, 25 k-points, 2 steps) to 54 s (18 atoms, 64 k-points, 4 steps) on 16 vCPUs (Intel Xeon), summing to 2.2 min.", "Our DFT code, r²SCAN+rVV10 single point with band energies, 3 runs (18 atoms, spin-polarised): from 17 s (12 k-points, bands at 12 k-points) to 1.7 min (64 k-points, bands at 94 k-points) on 16 vCPUs (Intel Xeon), summing to 3.1 min.", "Our DFT code, r²SCAN+rVV10+SOC single point with band energies (18 atoms, 12 k-points, bands at 12 k-points): 48 s on 16 vCPUs (Intel Xeon).", "Together these used 2.2 vCPU-hours."]}}